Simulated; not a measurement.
{"formula": "AuSbS3", "space_group": "P2_1/c", "property": "Mössbauer parameters", "of": {"nucleus": "197Au"}, "method": {"name": "r²SCAN+rVV10", "program": "dft", "known_error": "Those of linear gold(I) were 11 to 38% too small, and those of square-planar gold(III) up to 1.9 mm/s off, most of all where the measured one is near zero."}, "notes": ["Spin–orbit coupling is left out, which can move the gradients at and beside Au and Sb. In our tests it moved some heavy elements' by next to nothing, and Bi's in Bi₂Se₃ by over half.", "The remaining notes are on the crystal's structure and ground state.", "Without spin–orbit coupling, a narrow gap in r²SCAN+rVV10 of a compound of Sb, Te, Hg or Tl can be too wide as well as too narrow."], "structure": {"cell": {"a": 8.609, "b": 6.119, "c": 11.309, "beta": 119.13}, "sites": [["Au", "4e", 0.0942, 0.229, 0.1038], ["Sb", "4e", 0.2785, 0.7225, 0.2757], ["S", "4e", 0.0126, 0.0321, 0.3298], ["S", "4e", 0.1989, 0.5964, 0.5476], ["S", "4e", 0.38, 0.1412, 0.7508]], "relaxed_in": "r²SCAN+rVV10", "starting_structure": "a calculated one from the Alexandria database"}, "values": {"sites": {"Au": {"isomer_shift_mm_per_s": null, "quadrupole_splitting_mm_per_s": 1.43, "Vzz_1e21_V_per_m2": 12.8, "asymmetry": 0.59, "Vzz_axis": "at 88° to its shortest bond (to S)"}}}, "ground_state": {"method": "r²SCAN+rVV10", "program": "dft", "energy_above_hull_meV_per_atom": 88, "magnetic_order": "none"}, "notes_on_the_results": {"notes": ["The parameters are for atoms at rest. Velocities are for the γ ray of 77.3 keV. The splitting has the sign of eQVzz, for the ground level's tabulated quadrupole moment Q of +547 mb (Stone, IAEA, INDC(NDS)-0833, 2021).", "At Au the isomer shift comes out as +1.75 mm/s.", "By Löwdin's projections in the DFT code, Au's d orbitals hold 9.37 electrons, and dxy + dx²−y² − (dxz + dyz)/2 − dz² is −0.45, with z along the axis of Vzz. These counts move charge from anions to cations, so they compare only between sites with like neighbours, and to about 0.03 electron. A positive imbalance makes Vzz more positive, but uneven p orbitals, which aren't counted, often outweigh it.", "The isomer shift is against a source in Pt, from the density at the nucleus by a straight line that is fitted to the measured shifts of 12 sites. It misses those by nearly a fifth of their range, so the shift isn't given as a value."]}, "run_times": {"this_property": ["r²SCAN+rVV10 single point with electric field gradients (20 atoms, 72 k-points): 43 s on 4 vCPUs (Intel Xeon).", "r²SCAN+rVV10 single point (20 atoms, 72 k-points): 24 s on 16 vCPUs (AMD EPYC).", "Together these used 9.3 vCPU-minutes."]}}